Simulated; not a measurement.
{"formula": "Rb3TeF", "space_group": "Pm-3m", "property": "band gap under pressure", "method": {"name": "r²SCAN+rVV10, from cells of slightly less and more volume with the shape and atoms relaxed, at 0 K", "program": "dft", "known_error": "In our tests of r²SCAN on nine mostly stiff crystals without moments, the gap's dE/d ln V was on average 1.0 eV from the measured one and its dE/dP 7 meV per GPa, though a soft crystal's error per GPa can be many times that."}, "notes": ["The slopes leave out spin–orbit coupling, which can change them.", "The remaining notes are on the crystal's structure and ground state.", "The gap in r²SCAN+rVV10 is typically 20 to 30% too narrow, by our tests.", "With spin–orbit coupling a gap in r²SCAN+rVV10 is usually too narrow, so it needn't be nearer the real one than the gap without."], "structure": {"cell": {"a": 5.469}, "sites": [["Rb", "3c", 0, 0.5, 0.5], ["Te", "1a", 0, 0, 0], ["F", "1b", 0.5, 0.5, 0.5]], "relaxed_in": "r²SCAN+rVV10", "starting_structure": "a calculated one from the Alexandria database"}, "values": {"gap_slope_with_pressure_meV_per_GPa": 182, "gap_slope_with_log_volume_eV": -4.1, "least_direct_gap_slope_with_log_volume_eV": -4.1, "hydrostatic_bulk_modulus_GPa": 22.5}, "ground_state": {"method": "r²SCAN+rVV10", "program": "dft", "energy_above_hull_meV_per_atom": 0, "band_gap_eV": 2.85, "band_gap_with_spin_orbit_eV": 2.63, "magnetic_order": "none"}, "notes_on_the_results": {"notes": ["With 2% less and more volume (steps of 0.02 in ln V), and the shape and atoms relaxed, the pressure changes by +0.47 and −0.43 GPa, which is a bulk modulus of 22.5 GPa.", "The r²SCAN+rVV10 gap changes by +83 meV when squeezed and by −81 meV when stretched, so dE/d ln V is −4.10 eV and dE/dP is 182.4 meV per GPa.", "The gap stays direct, so the least direct gap has nearly the same slope."]}, "run_times": {"this_property": ["r²SCAN+rVV10 relaxation in a fixed cell, 3 runs (5 atoms, 256 k-points, 1 step): 7 to 10 s each on 4 vCPUs (Intel Xeon), summing to 27 s.", "r²SCAN+rVV10 single point with band energies, 3 runs (5 atoms, 54 k-points, bands at 18 k-points): 6 to 7 s each on 4 vCPUs (Intel Xeon), summing to 19 s.", "Together these used 3.1 vCPU-minutes."]}}